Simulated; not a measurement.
{"formula": "NaNdSe2", "space_group": "R-3m", "property": "phonon spectrum", "method": {"name": "harmonic phonons by finite displacements in r²SCAN+rVV10", "program": "Our DFT code for the forces and phonopy 4.13 for the interpolation, with our own scripts for the force constants and sums", "known_error": "In our tests of r²SCAN on insulators without moments, the highest optical frequency at Γ, without any longitudinal shift, was typically 1.3% from the measured one (91 crystals) and the entropy at 298 K 1.2% (62), with nine in ten within about 6 and 4%, but one soft polar mode was 30% too low."}, "notes": ["The force constants are from frozen waves at 8 distinct wavevectors, on a superlattice that is at least 16 Å across.", "The LO–TO splitting is from Born charges and ε∞ found by perturbation theory in our DFT code with r²SCAN.", "The optical frequencies at Γ are without the shift of the longitudinal modes.", "The sums over the modes are given whether or not the crystal survives to each temperature, and leave out anharmonicity and thermal expansion.", "The sums also lack the part of the 4f electrons that are held in the core.", "An instability between the calculated wavevectors could be missed, as could a weak one to a uniform strain.", "The Debye temperature is that of a Debye spectrum with the same mean frequency, and can lie far from the usual one, which rests on the sound waves.", "The dispersion's lines are in the reciprocal axes of the conventional cell, and run from Γ up to the wave that doubles the primitive cell. A point with * is interpolated, which is least sure for the lowest branches, and can make a real mode imaginary. At ζ = 0 the longitudinal modes have their shift for that direction.", "Wavevectors q are in the reciprocal axes of the conventional cell.", "Our tests of these vibrations against measurement had no crystal with a partly filled 4f shell in the core.", "The remaining notes are on the crystal's structure and ground state.", "Nd is calculated as trivalent, with its 4f electrons held in the core, so their moment and levels are left out. Its PAW file is pslibrary's, regenerated with an added f projector that was set by agreement with VASP.", "The gap in r²SCAN+rVV10 is usually too narrow, but the 4f levels that are left out, above all Pr's and Tb's, can really lie inside a wide gap, and make the real one narrower still."], "structure": {"cell": {"a": 4.248, "c": 20.638}, "sites": [["Na", "3a", 0, 0, 0], ["Nd", "3b", 0, 0, 0.5], ["Se", "6c", 0, 0, 0.2468]], "relaxed_in": "r²SCAN+rVV10", "starting_structure": "a calculated one from the Materials Project"}, "values": {"has_imaginary_modes": false, "highest_frequency_cm-1": 218, "optical_frequencies_at_gamma_cm-1": [110, 110, 130, 130, 141, 141, 151, 160, 188], "highest_longitudinal_frequency_at_gamma_cm-1": 218, "frequencies_at_zone_boundary_cm-1": {"q = (0, 0, 3/2)": [36, 36, 57, 101, 101, 124, 124, 136, 149, 149, 202, 210], "q = (0, 1/2, 1)": [57, 70, 99, 114, 128, 128, 132, 146, 152, 159, 165, 190], "q = (1/2, 0, 1/2)": [67, 72, 109, 110, 130, 136, 140, 147, 147, 152, 172, 174]}, "dispersion_cm-1": {"(ζ, 0, 0)": {"ζ = 0": [0, 0, 0, 110, 117, 130, 130, 141, 151, 160, 188, 218], "ζ = 3/8*": [64, 68, 102, 109, 129, 133, 137, 140, 148, 156, 164, 195], "ζ = 3/4": [43, 52, 79, 112, 128, 129, 145, 148, 149, 156, 171, 183], "ζ = 9/8*": [42, 42, 57, 101, 113, 126, 136, 144, 148, 149, 190, 206], "ζ = 3/2": [57, 70, 99, 114, 128, 128, 132, 146, 152, 159, 165, 190]}, "(ζ, ζ, 0)": {"ζ = 0": [0, 0, 0, 110, 117, 130, 130, 141, 151, 160, 188, 218], "ζ = 1/6*": [50, 64, 89, 114, 119, 132, 137, 143, 152, 159, 164, 200], "ζ = 1/4": [63, 85, 97, 124, 128, 133, 143, 149, 152, 156, 159, 179], "ζ = 1/3*": [65, 99, 99, 126, 132, 133, 140, 148, 152, 161, 164, 165], "ζ = 1/2": [57, 70, 99, 114, 128, 128, 132, 146, 152, 159, 165, 190]}, "(0, 0, ζ)": {"ζ = 0": [0, 0, 0, 110, 110, 130, 130, 141, 141, 160, 188, 215], "ζ = 3/8*": [13, 13, 20, 108, 108, 130, 130, 142, 142, 156, 191, 214], "ζ = 3/4*": [25, 25, 39, 105, 105, 128, 128, 145, 145, 148, 196, 213], "ζ = 9/8*": [33, 33, 52, 102, 102, 126, 126, 140, 148, 148, 201, 211], "ζ = 3/2": [36, 36, 57, 101, 101, 124, 124, 136, 149, 149, 202, 210]}}, "density_of_states": {"bin_width_cm-1": 20, "percent_of_modes": [0, 1, 7, 8, 7, 11, 21, 29, 10, 5, 2]}, "mean_frequency_cm-1": 127, "mean_frequency_by_element_cm-1": {"Na": 141, "Nd": 108, "Se": 130}, "debye_temperature_of_the_mean_frequency_K": 244, "widest_gap_cm-1": 0, "zero_point_energy_meV_per_atom": 23.7, "vibrational_free_energy_meV_per_atom": {"50 K": 23, "100 K": 18, "200 K": -6, "298 K": -41, "600 K": -193, "1000 K": -455}, "vibrational_entropy_J_per_K_mol_atoms": {"50 K": 4.8, "100 K": 14.9, "200 K": 29.7, "298 K": 39.1, "600 K": 56.3, "1000 K": 68.9}, "isochoric_heat_capacity_J_per_K_mol_atoms": {"50 K": 9.7, "100 K": 18.8, "200 K": 23.1, "298 K": 24.1, "600 K": 24.7, "1000 K": 24.9}, "isochoric_specific_heat_at_298_K_J_per_g_K": 0.297, "mean_on_site_force_constant_N_per_m": {"Na": 28, "Nd": 119, "Se": 85}, "rms_displacement_along_one_axis_at_298_K_Å": {"Na": 0.141, "Nd": 0.095, "Se": 0.097}, "rms_displacement_along_one_axis_at_0_K_Å": {"Na": 0.074, "Nd": 0.037, "Se": 0.043}, "rms_displacement_by_axis_at_298_K_Å": {"Na": {"c": 0.131, "perpendicular to c": 0.145}, "Nd": {"c": 0.111, "perpendicular to c": 0.086}, "Se": {"c": 0.101, "perpendicular to c": 0.095}}}, "ground_state": {"method": "r²SCAN+rVV10", "program": "our DFT code", "energy_above_hull_meV_per_atom": 0, "magnetic_order_without_4f_moments": "none"}, "notes_on_the_results": {"notes": ["The zone's boundary is listed only where a wave doubles the cell. The softest mode there has 57% of its kinetic energy on Nd and 43% on Se, and moves the atoms mostly perpendicular to c. Nd moves furthest.", "The spectrum has no gap wider than 6 cm⁻¹."]}, "run_times": {"this_property": ["Our DFT code, r²SCAN+rVV10 single point, 7 runs (4 atoms, 256 k-points): 9 to 20 s each on 4 vCPUs (AMD EPYC), summing to 2.0 min.", "Our DFT code, r²SCAN+rVV10 single point, 27 runs: from 10 s (8 atoms, 128 k-points) to 30 s (16 atoms, 64 k-points) on 16 vCPUs (AMD EPYC), summing to 9.0 min.", "Our DFT code, r²SCAN DFPT permittivity and Born charges with their ground state (4 atoms, 196 k-points, 256-point k-mesh for the field's response in a reduced basis, 1,944-point k-mesh for the sum of the electric susceptibility): 3.2 min on 4 vCPUs (AMD EPYC).", "phonopy, phonon spectrum and thermal properties from given force constants (4 atoms): 2 s on 4 vCPUs (AMD EPYC).", "phonopy, phonon density of states from given force constants (4 atoms): 2 s on 4 vCPUs (AMD EPYC).", "phonopy, phonon dispersion from given force constants (4 atoms): 2 s on 4 vCPUs (AMD EPYC).", "Together these used 2.8 vCPU-hours."]}}